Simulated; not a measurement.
{"formula": "RbPu2O7", "space_group": "Imma", "property": "magnetic ground state among collinear orders", "method": {"name": "r²SCAN", "program": "dft", "known_error": "On compounds of Ce, Yb and the actinides in our tests, it told rightly whether a magnet has a net moment or is an antiferromagnet in 29 of 41, and gave moments to 30 of 43 that have no magnetic order."}, "notes": ["The moments are spins alone, and a site's is that within a sphere whose radius is about 0.4 of its atom's shortest bond.", "A label such as Pu2 counts that element's sites, in the structure's order.", "The values with spin–orbit coupling rest on a further run, with no atom moved and the spins started along c. All the others leave it out. A small change in an actinide's spin doesn't show that the coupling matters little.", "A partly filled 5f shell has several states in r²SCAN, and a calculation can end in one that is up to 0.1 eV per atom above the lowest, with another gap and another ranking of the magnetic orders. An order of the 5f electrons can distort a crystal far more here than it really does: in our tests it strained a cubic one by 3.5%.", "The moments on plutonium are the spins alone, without the orbital moment, which opposes the spin and is usually as large or larger. The real moments on plutonium, and their order, may be quite different, or they may vanish.", "r²SCAN puts the filled 5f levels of plutonium too high and the empty ones too low, so the real gap may be much wider than r²SCAN's, as it was by 1.5 to 2 eV in our tests of three dioxides."], "caution": "Some of these results are doubtful; see the notes after them.", "structure": {"cell": {"a": 6.228, "b": 8.331, "c": 13.085}, "sites": [["Rb", "4a", 0, 0, 0], ["Pu", "4e", 0, 0.25, 0.3365], ["Pu", "4e", 0, 0.25, 0.6563], ["O", "4e", 0, 0.25, 0.4997], ["O", "8h", 0, 0.0151, 0.3352], ["O", "8i", 0.2066, 0.25, 0.1549], ["O", "8i", 0.2105, 0.25, 0.8478]], "relaxed_in": "r²SCAN", "starting_structure": "a calculated one from the Alexandria database"}, "values": {"magnetic_order": "ferromagnetic", "kind_of_order_is_decided_in_this_method": false, "net_moment_μB_per_formula_unit": 3.0, "magnetisation_T": 0.21, "site_moments_μB": {"Pu2": 1.69, "Pu1": 1.04, "O1": -0.08, "O2": -0.07, "O4": -0.11, "O3": -0.07}, "with_spin_orbit": {"sizes_of_spin_moments_μB": {"Pu": {"from": 0.94, "to": 1.45}}, "net_spin_moment_μB_per_formula_unit": 2.67}, "without_it_on_the_same_k_points": {"sizes_of_spin_moments_μB": {"Pu": {"from": 1.04, "to": 1.69}}, "net_spin_moment_μB_per_formula_unit": 3.0}, "list_of_orders_from_another_structure_or_filling": [{"order": "spins opposed in none of the Pu–Pu pairs at 3.87 Å and 2/3 at 4.15 Å", "energy_meV_per_magnetic_atom": -19.3}, {"order": "spins opposed in half of the Pu–Pu pairs at 3.87 Å and 2/3 at 4.15 Å", "energy_meV_per_magnetic_atom": -18.9}, {"order": "spins opposed in all of the Pu–Pu pairs at 3.87 Å and 2/3 at 4.15 Å", "energy_meV_per_magnetic_atom": -17.2}, {"order": "spins opposed in half of the Pu–Pu pairs at 3.87 Å and 1/3 at 4.15 Å", "energy_meV_per_magnetic_atom": -16.2}, {"order": "parallel spins", "energy_meV_per_magnetic_atom": 0}, {"order": "spins opposed in none of the Pu–Pu pairs at 3.87 Å and all at 4.15 Å", "energy_meV_per_magnetic_atom": 16.9}]}, "ground_state": {"method": "r²SCAN", "program": "dft", "energy_above_hull_meV_per_atom": 118}, "notes_on_the_results": {"notes": ["A run with spin–orbit coupling can settle in several states, so it was started both afresh and from the saved density of a run without the coupling. The start from the density gives the values with the coupling, since it ended 29 meV per Pu atom below the fresh start, which had a gap of 0.32 eV. A further start, from very small moments on Pu, ended no lower. These starts can't rule out a still lower state. Each run that read the density was on the DFT code, and its time includes a repeat of the run that saved it.", "By their coarse meshes of k-points, the list's energies can be several meV off.", "The runs in the list of orders had another structure, spin state or filling of the orbitals than the ground state, so their energies don't measure the coupling of its spins.", "The crystal's relaxation began in space group Cmmm with 10 atoms in the primitive cell, and didn't keep that symmetry.", "The magnetic order is undecided, since an order that lay near or below parallel spins in rougher runs has no final run on this structure. The values are for the lowest that has one. The pairs that O bridges at over 140° are Pu–O–Pu at 4.17 Å (177°) and 4.18 Å (180°).", "This is the lowest state found from 13 collinear starts. The list's distances and energies, per Pu, are from rougher runs with fewer k-points, on the structure to which parallel spins first relaxed. With the two compared states relaxed and with the full k-points, the best other state (spins opposed in none of the pairs at 3.87 Å and all at 4.15 Å) lies 6.5 meV per Pu higher. The list leaves out further states, from −13.6 up. In the list, the states at −16.2, 0 and +16.9 are metals.", "Parallel spins gain 78 meV per Pu by a distortion that changes the crystal's symmetry, to which an opposed order led. Much of that gain may come from another filling of the f orbitals, and not from the atoms' moves.", "Another order, which lay 19.3 meV per Pu below parallel spins in the rougher runs, has no final run on this state's structure. So their lead may be smaller."]}}